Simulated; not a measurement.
{"material": "amorphous Ge₂₂Sb₁₈Se₆₀", "family": "infrared chalcogenide glasses", "design": {"base": "Se", "second": "Sb", "second_percent": 18, "third": "Ge", "third_percent": 22, "fourth": null, "fourth_percent": 0}, "nominal_atomic_percent": {"Ge": 22.0, "Sb": 18.0, "Se": 60.0}, "method": "One cell of this glass, which learned potentials quenched from the melt and DFT then relaxed. One cell's values scatter about the glass's. The melts were cooled under a load, which was chosen to bring six trial glasses near their measured densities. So fast a quench leaves more disorder than a real glass has, and the composition may really crystallise or unmix. VASP then calculated the cells in r²SCAN+rVV10 at one k-point, without spin. A cell counts as relaxed if no force is over 0.15 eV/Å. A learned potential proposes how the ions follow a strain or a field, and directions in which it slides are pinned. That can leave one cell's modulus a fifth too high. The moduli are Voigt's averages, an upper bound. Neighbours are counted within 0.4 Å of the sum of their covalent radii but not across four-membered rings, and their means are over the atoms. The mean bond length averages each kind of bond's median. The formation energy is from the elements' crystals and molecules, whose runs had their own cutoff and k-meshes, with no correction. The electrons' responses are plain r²SCAN's. The spectrum is of independent electrons on a finer mesh, with the empty bands raised by HSE06's shift. Tauc's line is fitted where α is 100,000 to 400,000 per cm. The index is at 1550 nm, from that spectrum alone. The index leaves out the defects' absorption, below the Tauc gap or under 0.25 eV in r²SCAN. A nearly gapless cell's index can be a fifth from the others'.", "check_against_measurements": {"summary": "Against measurements on chalcogenide films and glasses, this method's mean error, and its root-mean-square error in a change, were: density 3% low and 4% (32 cases, and 1 with no value); Young's modulus 14% low and 20% (32 cases); index 7% high and 11% (18 cases); dielectric constant κ 4% high and 24% (8 cases, and 2 with no value); Tauc gap 22% low and 29% (27 cases). Over amorphous materials of all sorts, they were 1% high and 2% for 50 bond lengths, and 1% high and 13% for 53 coordination numbers. Between like materials the Tauc gap did no better than predicting no change. There were too few cases to judge dielectric constant κ. No formation energy or thermal conductivity was compared.", "properties": {"density": {"bar": "met", "least_change_taken_as_resolved": "10%"}, "Young's modulus": {"bar": "missed, with an error in a change of 20%, against a bar of 13% and 44% for predicting no change", "least_change_taken_as_resolved": "22%"}, "refractive index": {"bar": "missed, with an error in a change of 11%, against a bar of 3.5% and 22% for predicting no change", "least_change_taken_as_resolved": "13%"}, "mean bond length": {"bar": "missed, with an error in a change of 2.7% among films, against a bar of 2% and 22% for predicting no change", "least_change_taken_as_resolved": "4%"}, "mean coordination number": {"bar": "missed, with an error in a change of 13% (15% among films), against a bar of 10% and 69% for predicting no change", "least_change_taken_as_resolved": "17%"}}, "failed": {"Tauc gap, between like materials": "an error in a change of 29%, against a bar of 9% and 24% for predicting no change"}}, "atoms_in_the_cell": {"Ge": 22, "Sb": 18, "Se": 60}, "density_g_per_cm3": 4.704, "youngs_modulus_gpa": 21.788, "mean_coordination": 2.62, "mean_bond_length_angstrom": 2.502, "formation_energy_ev_per_atom": -0.184, "bulk_modulus_gpa": 15.456, "shear_modulus_gpa": 8.611, "failures": [], "structure_from_the_learned_potential": {"cubic_cell_side_angstrom": 14.401, "positions_angstrom": {"Ge": [[2.547, 12.495, 10.978], [8.873, 9.632, 4.818], [12.703, 5.983, 2.707], [10.904, 5.978, 13.917], [6.483, 0.404, 10.456], [3.486, 1.783, 11.111], [9.998, 0.432, 8.055], [8.757, 12.047, 2.567], [3.999, 11.255, 13.85], [5.439, 10.823, 9.887], [5.746, 4.279, 0.201], [10.555, 9.56, 13.803], [14.182, 0.124, 11.303], [2.665, 8.618, 11.486], [4.326, 7.685, 0.107], [9.868, 13.204, 4.507], [8.583, 3.134, 14.136], [14.187, 2.324, 2.808], [11.908, 0.21, 4.924], [6.171, 7.171, 5.872], [2.332, 3.561, 7.965], [13.432, 13.171, 2.009]], "Sb": [[13.668, 3.616, 9.458], [12.009, 10.94, 10.446], [2.294, 0.05, 3.884], [12.345, 8.672, 7.395], [0.047, 9.918, 3.785], [9.367, 2.809, 9.096], [2.451, 5.19, 1.906], [11.819, 1.093, 13.944], [10.396, 7.022, 10.444], [8.422, 11.777, 7.72], [4.761, 0.67, 6.688], [5.24, 12.946, 2.442], [9.5, 5.889, 6.724], [2.725, 6.632, 5.818], [7.303, 9.758, 12.553], [1.107, 4.739, 11.582], [3.748, 10.211, 5.46], [10.868, 10.253, 2.045]], "Se": [[12.625, 7.221, 0.556], [7.374, 5.29, 5.211], [9.358, 11.308, 12.637], [5.727, 6.324, 1.46], [4.861, 8.185, 4.144], [7.815, 8.711, 6.745], [4.637, 6.841, 7.645], [0.501, 12.923, 9.732], [6.844, 2.285, 8.831], [8.385, 14.107, 6.232], [0.237, 7.294, 3.558], [12.213, 6.423, 8.667], [5.779, 12.21, 8.032], [1.539, 2.501, 4.356], [12.486, 1.671, 10.781], [5.2, 9.8, 0.884], [3.325, 4.095, 10.226], [7.138, 11.033, 4.059], [9.477, 13.117, 9.655], [1.596, 1.194, 12.465], [12.037, 2.361, 3.817], [5.621, 11.94, 12.081], [11.176, 13.708, 1.445], [9.086, 7.609, 13.662], [2.041, 7.375, 0.517], [12.447, 9.153, 12.325], [10.701, 11.121, 5.481], [0.952, 7.208, 10.637], [0.87, 1.821, 8.417], [0.284, 0.634, 1.161], [9.324, 1.19, 12.985], [11.297, 4.918, 11.85], [12.873, 13.326, 12.878], [0.987, 5.39, 7.386], [14.166, 11.057, 1.275], [7.173, 9.248, 9.968], [4.727, 7.56, 12.142], [13.943, 10.006, 8.901], [13.796, 13.237, 4.375], [4.047, 0.176, 9.434], [3.451, 3.69, 14.366], [10.146, 3.389, 6.698], [4.868, 0.885, 3.616], [1.92, 10.328, 13.074], [2.46, 10.781, 3.301], [5.342, 1.553, 12.444], [12.246, 0.086, 7.268], [9.607, 8.195, 3.11], [3.139, 10.192, 9.593], [10.35, 9.607, 8.826], [3.593, 13.352, 0.422], [6.953, 2.649, 1.409], [10.266, 4.263, 1.02], [4.124, 3.203, 6.485], [14.336, 4.264, 1.368], [2.551, 13.742, 6.355], [7.285, 4.604, 12.774], [7.437, 13.441, 1.147], [1.671, 8.94, 6.44], [8.4, 5.842, 9.099]]}}, "structure_relaxed_by_dft": {"cubic_cell_side_angstrom": 14.439, "positions_angstrom": {"Ge": [[2.572, 12.319, 11.018], [8.978, 9.571, 4.831], [12.916, 5.894, 2.682], [10.91, 6.063, 14.075], [6.422, 0.331, 10.382], [3.439, 1.758, 11.008], [10.019, 0.375, 7.992], [8.905, 12.033, 2.633], [3.962, 11.55, 14.084], [5.129, 11.614, 9.861], [5.735, 4.298, 0.106], [10.541, 9.615, 13.795], [14.209, 0.125, 11.331], [2.456, 8.518, 11.662], [4.273, 7.712, 14.249], [10.027, 13.111, 4.591], [8.658, 3.198, 14.252], [14.276, 2.266, 2.752], [12.056, 0.077, 4.931], [6.142, 7.188, 5.97], [2.327, 3.466, 7.876], [13.625, 13.069, 2.066]], "Sb": [[13.641, 3.477, 9.248], [12.004, 11.0, 10.462], [2.418, 0.147, 3.896], [12.276, 8.617, 7.544], [0.102, 9.751, 3.991], [9.423, 2.742, 9.107], [2.504, 5.24, 1.644], [11.917, 1.091, 14.156], [10.397, 6.952, 10.59], [8.178, 11.716, 7.894], [4.951, 0.719, 6.723], [5.512, 13.197, 2.673], [9.492, 5.883, 6.84], [2.7, 6.526, 5.825], [7.141, 10.046, 12.498], [0.961, 4.811, 11.326], [3.683, 10.077, 5.75], [10.959, 10.218, 2.01]], "Se": [[12.697, 7.267, 0.628], [7.309, 5.232, 5.438], [9.395, 11.392, 12.684], [5.492, 6.324, 1.386], [4.862, 8.222, 4.231], [7.871, 8.685, 6.776], [4.55, 6.992, 7.719], [0.366, 12.832, 9.878], [6.893, 2.284, 8.831], [8.534, 14.191, 6.143], [0.489, 7.186, 3.467], [12.164, 6.313, 8.771], [5.694, 12.315, 7.437], [1.541, 2.573, 4.335], [12.499, 1.652, 10.752], [4.877, 9.761, 0.93], [3.248, 4.059, 10.146], [7.251, 10.925, 3.989], [9.347, 13.253, 9.678], [1.562, 1.273, 12.425], [12.09, 2.198, 3.743], [5.787, 12.246, 12.696], [11.357, 13.58, 1.484], [9.122, 7.64, 13.701], [1.939, 7.263, 0.038], [12.48, 9.243, 12.407], [10.785, 11.011, 5.595], [1.241, 7.007, 10.076], [0.882, 1.69, 8.321], [0.373, 0.528, 1.157], [9.46, 1.234, 13.171], [11.377, 4.917, 12.064], [12.867, 13.44, 12.946], [0.864, 5.15, 7.128], [14.329, 10.927, 1.428], [7.046, 9.938, 9.835], [4.883, 7.543, 12.005], [13.898, 10.008, 8.951], [13.98, 13.194, 4.434], [4.035, 0.211, 9.288], [3.483, 3.632, 14.204], [10.198, 3.387, 6.731], [4.919, 1.1, 3.676], [1.817, 11.323, 13.174], [2.431, 10.81, 3.583], [5.278, 1.487, 12.367], [12.309, 0.055, 7.286], [9.784, 8.131, 3.142], [3.009, 10.15, 9.706], [10.302, 9.532, 8.972], [3.76, 13.589, 0.835], [6.926, 2.688, 1.376], [10.235, 4.39, 1.184], [4.134, 3.285, 6.44], [14.363, 4.173, 1.247], [2.684, 13.858, 6.344], [7.361, 4.6, 12.801], [7.711, 13.682, 1.397], [1.512, 8.765, 6.511], [8.409, 5.77, 9.217]]}}, "run_times": ["melt and quench on a learned NEP in LAMMPS, and an anneal on PET-MAD-S 1.6, 6 runs (100 atoms): 854 to 956 s each on 4 vCPUs (AMD EPYC).", "r²SCAN+rVV10 relaxation in VASP, 6 runs (100 atoms): 924 to 1,416 s each on 16 vCPUs (AMD EPYC, Intel Xeon).", "r²SCAN response to a field in VASP, 4 runs (100 atoms): 1,661 to 2,506 s each on 16 vCPUs (AMD EPYC, Intel Xeon).", "r²SCAN+rVV10 force constants in VASP, 4 runs (100 atoms): 514 to 624 s each on 16 vCPUs (AMD EPYC, Intel Xeon).", "r²SCAN+rVV10 elastic constants in VASP, 5 runs (100 atoms): 620 to 1,216 s each on 16 vCPUs (AMD EPYC, Intel Xeon).", "HSE06 levels in VASP, 4 runs (100 atoms): 146 to 219 s each on 16 vCPUs (AMD EPYC, Intel Xeon).", "r²SCAN optical spectrum in VASP, 4 runs (100 atoms): 461 to 686 s each on 16 vCPUs (AMD EPYC, Intel Xeon).", "r²SCAN+rVV10 elastic constants in VASP, with no result: 977 s on 16 vCPUs (Intel Xeon)."]}